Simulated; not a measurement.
{"film": "amorphous La₂Hf₂O₇", "guest": "Ag", "charge": "+1", "method": "Plane-wave PAW DFT in our DFT code, at Γ, in fixed periodic cells with one added atom of the guest. Many starts were proposed by a learned potential, and r²SCAN found every structure here, with a cutoff of 330 eV, coarse grids and a held total spin. Energies are single points at those structures, with a free spin and the program's search for lower electronic states, in r²SCAN, r²SCAN+rVV10 and PBEsol at 570 eV, and in HSE06 and DD-PBE0 at 510 eV. (The cutoffs are smooth, and the program's warnings quote their upper ends, 10% higher.) Another method may prefer another site, spin or path than r²SCAN's. DD-PBE0 is PBE0 with 1/ε∞ of exact exchange, here 0.24. A full shell with a wide gap was tested for a magnetic state only in r²SCAN. There is no spin–orbit coupling, and no thermal or zero-point term. A cell's highest filled and lowest empty Kohn–Sham levels are given where they lie at the guest, shifted for its images, which can put them outside the gap.", "cells": "The film is modelled by 6 periodic cells, with no surface, which were chosen from 8 for a low energy and a wide gap. First the learned potential PET-MAD-S 1.6 quenched them from the melt at a median rate of about 80 K/ps, with springs to keep hot anions from pairing. r²SCAN, in an earlier build of our DFT code, then aged each by keeping whichever of over 100 local disturbances lowered it, and r²SCAN+rVV10 relaxed it to zero stress. This record uses 2 of them.", "check_against_measurements": "This film and charge haven't been checked. In the method's main check, which it missed, singly charged ions' barriers in SiO₂ and As₂Se₃ were about a quarter too low. Six looser comparisons were from 56% too low to 31% too high, and four disputed or doubtful measurements were missed by factors of 2 to 9.", "known_errors": "Cells' barriers scatter by a median 21% of their mean. A missed chain leaves a barrier too high, and a missed site too low. Searched twice as hard from another seed, 11 barriers under 2.8 eV moved by a mean of 7% (37% at worst). Higher ones are usually too high: 11 moved by a mean of 12% (39% at worst), mostly downwards. The RPA, at r²SCAN's structures, differed from 113 full shells' barriers by a mean of 4%, and VASP's r²SCAN from 14 barriers by 1%. In cells four times as large, 9 barriers at charge +1 moved by a mean of 1.4%, and 3 other saddles weren't found again. Real films have rarer and deeper traps, and other defects, than a few small cells do.", "film_alone": {"atoms_in_a_cell": {"Hf": 20, "La": 20, "O": 70}, "density_g_per_cm3": 7.73, "r²SCAN_permittivity_at_Γ_as_a_median_of_three_cells": {"static": 21.91, "optical": 4.13}, "gap_at_Γ_eV": {"r²SCAN": 4.1, "r²SCAN+rVV10": 4.03, "PBEsol": 3.6, "HSE06": 5.19, "DD-PBE0": 5.84}}, "definitions": "A cell's barrier is the highest top on the lowest chain of hops found that takes the guest from its lowest site to a site at least 10 Å away, and counts from the lowest site. The search, in r²SCAN, pulled the guest from the low sites in many directions, ran elastic bands between some of them, converged the saddles that mattered, and relaxed to both sides of each. The other methods were run only at the first site and r²SCAN's one or two highest tops, so they can miss their own highest. It's that atom's own barrier, with no field and no other defect. The charge is the whole cell's, and the barrier has no correction for its images. The film's strain energy is that of its atoms as they stand, with the guest taken away, over the untouched film. Its lasting change compares the last site with the first, each emptied and relaxed. Two of the film's atoms count as bonded up to 0.33 Å over their covalent radii's sum, unless both are Si, Ge, B or P and they share two or more N, O or C neighbours. A bond is listed as broken or made only if their distance also changes by over 0.5 Å, and a metal's contacts with metals, Si or Ge aren't listed.", "this_charge's_mean_energy_over_the_stablest_at_mid-gap_eV": {"r²SCAN": 0.0, "HSE06": 0.0}, "mean_barrier_eV": {"r²SCAN": 1.86, "r²SCAN+rVV10": 1.87, "PBEsol": 1.52, "HSE06": 1.83, "DD-PBE0": 1.85}, "methods_spread_percent_of_r²SCAN's": 19, "methods_agree_on_the_cells'_order": true, "rates": {"about": "log₁₀ of the rate a second of such a move, from each method's mean barrier, with an assumed prefactor of 10¹³ a second, no field, and the film and the charge unchanged. An error of 0.2 eV is 1.5 powers of ten at 400 °C.", "100 °C": {"r²SCAN": -12.1, "r²SCAN+rVV10": -12.3, "PBEsol": -7.5, "HSE06": -11.7, "DD-PBE0": -12.0, "r²SCAN's_slowest_and_fastest_cells": [-15.6, -8.7]}, "400 °C": {"r²SCAN": -0.9, "r²SCAN+rVV10": -1.0, "PBEsol": 1.6, "HSE06": -0.7, "DD-PBE0": -0.9, "r²SCAN's_slowest_and_fastest_cells": [-2.8, 1.0]}}, "by_cell": {"cell 1": {"search": "175 pulls and 10 bands met 70 sites and 15 converged saddles, in 6,810 force calls, of which the last 3,738 gained little or nothing.", "barrier_eV": {"r²SCAN": 1.61, "r²SCAN+rVV10": 1.6, "PBEsol": 1.25, "HSE06": 1.61, "DD-PBE0": 1.62, "RPA on r²SCAN's orbitals, at Γ only, with a screening cutoff of 400 eV": 1.7}, "r²SCAN": {"lowest_site": {"film's_bonds_changed": {"broken": {"Hf–O": 1, "La–O": 8}, "made": {"Hf–O": 1, "La–O": 6}}, "neighbours_Å": "O 2.28, O 2.42, O 2.48, O 2.53, La 3.16", "guest's_Bader_charge_e": 0.56, "cell's_moment_μB": 0, "highest_filled_level": {"over_the_film's_valence_edge_eV": 0.07, "share_on_the_guest": 0.29}, "lowest_empty_level": {"over_the_film's_valence_edge_eV": 3.6, "share_on_the_guest": 0.31}, "film's_strain_energy_eV": 0.74, "atoms_within_3.6_Å_of_the_guest_xyz": "O -1.83 0.09 -1.37; O 2.41 0.17 -0.21; O 0.31 2.25 -0.97; O 0.91 0.62 2.28; O -1.98 1.54 1.13; O -2.08 -1.74 0.98; Hf -3.02 -0.12 0.17; La 0.41 -3.00 -0.91; Hf 2.62 -0.28 1.80; La 0.42 2.85 1.45; Hf 2.26 1.93 -1.37; La -1.04 1.63 -2.89"}, "highest_top": {"distance_from_the_lowest_site_Å": 3.9, "film's_bonds_changed_since_then": {"broken": {"La–O": 1}, "made": {"La–O": 1}}, "neighbours_Å": "O 2.09, O 2.12, O 2.31, O 2.57, La 2.73", "guest's_Bader_charge_e": 0.53, "cell's_moment_μB": 0, "highest_filled_level": {"over_the_film's_valence_edge_eV": 0.09, "share_on_the_guest": 0.38}, "film's_strain_energy_eV": 1.37, "atoms_within_3.6_Å_of_the_guest_xyz": "O 1.12 -1.76 0.15; O -0.81 1.94 0.28; O -1.75 -0.72 1.33; O -1.91 0.36 -1.69; La 2.30 -0.28 -1.45; Hf 0.17 -2.04 1.86; Hf -2.76 0.93 0.33; O 0.89 1.76 -2.24; O 1.13 -0.33 2.76; Hf -0.96 2.21 -1.81; La 0.04 2.33 2.45; O 3.38 0.40 0.56"}, "hops": [{"top_eV": 1.55, "neighbours_at_the_top_Å": "O 2.04, O 2.22, O 2.23, Hf 2.76", "next_site_eV": 0.48, "neighbours_there_Å": "O 2.15, O 2.24, O 2.28, O 2.63, O 2.64", "guest_moves_Å": 4.4, "film's_largest_move_Å": 0.5, "lesser_sites_passed": 1}, {"top_eV": 1.61, "neighbours_at_the_top_Å": "O 2.09, O 2.12, O 2.31, O 2.57, La 2.73", "next_site_eV": 0.27, "neighbours_there_Å": "O 2.31, O 2.32, O 2.42, O 2.51", "guest_moves_Å": 4.7, "film's_largest_move_Å": 1.0, "lesser_sites_passed": 1}, {"top_eV": 1.13, "neighbours_at_the_top_Å": "O 2.06, O 2.12, O 2.31, O 2.44, La 2.92, La 2.94", "next_site_eV": 0.81, "neighbours_there_Å": "O 2.11, O 2.15, O 2.52, O 2.55, La 2.88, La 2.97", "guest_moves_Å": 4.2, "film's_largest_move_Å": 0.6, "lesser_sites_passed": 2}, {"top_eV": 0.97, "neighbours_at_the_top_Å": "O 2.08, O 2.36, O 2.36, La 2.81", "next_site_eV": 0.44, "neighbours_there_Å": "O 2.10, O 2.17, O 2.49, O 2.59", "guest_moves_Å": 2.1, "film's_largest_move_Å": 0.5}, {"top_eV": 1.49, "neighbours_at_the_top_Å": "O 2.17, O 2.19, O 2.25, O 2.71, La 2.89, La 3.05", "next_site_eV": 0.18, "neighbours_there_Å": "O 2.24, O 2.24, O 2.44, O 2.63, La 3.11, La 3.12", "guest_moves_Å": 5.2, "film's_largest_move_Å": 1.1, "lesser_sites_passed": 1}], "film's_bonds_changed_at_the_end": {"made": {"Hf–O": 1, "La–O": 1}}, "lasting_change_in_the_film_eV": 0.26}}, "cell 2": {"search": "141 pulls and 9 bands met 51 sites and 13 converged saddles, in 5,331 force calls, of which the last 3,977 gained little or nothing.", "barrier_eV": {"r²SCAN": 2.11, "r²SCAN+rVV10": 2.14, "PBEsol": 1.79, "HSE06": 2.06, "DD-PBE0": 2.09}, "r²SCAN": {"lowest_site": {"film's_bonds_changed": {"broken": {"La–O": 2}, "made": {"La–O": 1}}, "neighbours_Å": "O 2.19, O 2.21, O 2.41, O 2.46, La 3.17", "guest's_Bader_charge_e": 0.58, "cell's_moment_μB": 0, "highest_filled_level": {"over_the_film's_valence_edge_eV": -0.09, "share_on_the_guest": 0.36}, "film's_strain_energy_eV": 0.66, "atoms_within_3.6_Å_of_the_guest_xyz": "O 0.07 -1.65 -1.44; O -1.42 0.69 1.55; O 0.99 2.17 -0.39; O 1.54 -0.79 1.74; O -2.78 0.29 -0.71; La 2.63 1.27 1.07; O 1.75 0.50 -2.53; La -1.43 1.04 -2.64; La -2.62 -1.38 1.23; La 2.19 -2.39 -0.03; Hf -2.62 1.99 0.57; O -0.82 -2.49 2.21; O -1.75 2.91 -1.04; Hf 1.20 -1.37 -3.09"}, "highest_top": {"distance_from_the_lowest_site_Å": 6.6, "film's_bonds_changed_since_then": {"broken": {"Hf–O": 2, "La–O": 4}, "made": {"La–O": 4}}, "neighbours_Å": "O 2.02, O 2.03, La 2.79, La 2.85", "guest's_Bader_charge_e": 0.52, "cell's_moment_μB": 0, "film's_strain_energy_eV": 2.26, "atoms_within_3.6_Å_of_the_guest_xyz": "O 1.93 0.38 -0.43; O -1.83 -0.83 -0.28; O 1.41 -1.26 2.04; La -0.76 1.99 -1.81; O 0.17 2.82 0.29; La -0.39 -2.68 0.87; O -2.29 2.01 0.48; Hf 2.83 -1.27 0.61; O 1.71 -2.66 -0.37; O 0.31 0.15 -3.18; O -1.42 -1.16 2.65; La -0.84 2.23 2.52; La -3.26 0.05 1.36; La 2.52 2.47 0.43"}, "hops": [{"top_eV": 0.88, "neighbours_at_the_top_Å": "O 2.02, O 2.11, O 2.51, La 2.92", "next_site_eV": 0.41, "neighbours_there_Å": "O 2.33, O 2.33, O 2.44, O 2.58, La 2.91, La 3.01", "guest_moves_Å": 3.2, "film's_largest_move_Å": 0.7}, {"top_eV": 0.64, "neighbours_at_the_top_Å": "O 2.16, O 2.17, O 2.61, La 2.92", "next_site_eV": 0.27, "neighbours_there_Å": "O 2.18, O 2.30, O 2.43, O 2.60, O 2.69, La 2.92, La 2.95", "guest_moves_Å": 1.3, "film's_largest_move_Å": 1.6, "lesser_sites_passed": 1}, {"top_eV": 2.11, "neighbours_at_the_top_Å": "O 2.02, O 2.03, La 2.79, La 2.85", "next_site_eV": 0.94, "neighbours_there_Å": "O 2.22, O 2.22, O 2.26, O 2.53, La 2.98, La 3.01", "guest_moves_Å": 4.0, "film's_largest_move_Å": 1.2}, {"top_eV": 1.52, "neighbours_at_the_top_Å": "O 2.28, O 2.28, O 2.30, O 2.47, O 2.58, La 2.99, La 3.01, La 3.06", "next_site_eV": 1.27, "neighbours_there_Å": "O 2.28, O 2.29, O 2.30, O 2.49, O 2.52, La 2.99, La 3.04, La 3.05", "guest_moves_Å": 0.1, "film's_largest_move_Å": 1.6}, {"top_eV": 1.68, "neighbours_at_the_top_Å": "O 2.25, O 2.36, O 2.47, O 2.49, La 2.89, La 2.90", "next_site_eV": 1.21, "neighbours_there_Å": "O 2.21, O 2.31, O 2.35, O 2.44", "guest_moves_Å": 3.4, "film's_largest_move_Å": 1.1, "lesser_sites_passed": 1}], "film's_bonds_changed_at_the_end": {"broken": {"Hf–O": 1}, "made": {"La–O": 1}}, "lasting_change_in_the_film_eV": 0.0}}}, "run_times": ["further relaxations at one charge, in r²SCAN at the searches' cutoff, in our DFT code, 2 runs (111 atoms): 93 to 97 s each on one H100.", "a stretch of the search for hops, in r²SCAN at the searches' cutoff, in our DFT code, 2 runs (111 atoms): 745 to 998 s each on one H100.", "single points in r²SCAN, with the search for lower states, in our DFT code, 8 runs (110 to 111 atoms): 131 to 958 s each on 8 vCPUs (AMD EPYC 9755).", "single points in r²SCAN, then r²SCAN+rVV10, then PBEsol, with the search for lower states, in our DFT code, 5 runs (111 atoms): 258 to 328 s each on 8 vCPUs (AMD EPYC 9755).", "single points in HSE06, then DD-PBE0, with the search for lower states, in our DFT code, 5 runs (111 atoms): 20 to 22 s each on one H100.", "relaxations of the film with the guest taken out, in r²SCAN at the searches' cutoff, in our DFT code, 2 runs (110 atoms): 506 to 642 s each on 4 vCPUs (AMD EPYC 9755).", "single point with r²SCAN, then the RPA, in our DFT code, 3 runs (111 atoms): 63 to 70 s each on one H100.", "bands that could complete a lower chain, in r²SCAN at the searches' cutoff, in our DFT code (111 atoms): 45 s on one H100."]}